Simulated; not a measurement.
{"formula": "KCuCl4", "space_group": "P2_1/c", "property": "band gap", "method": {"name": "HSE06, without phonons or spin–orbit coupling, but for the values that name the coupling", "program": "dft", "known_error": "In our one test on a compound with trivalent Cu, Ag or Au, the mixed-valent AgO, HSE06's gap was a few tenths of an eV narrower than the measured one, though it often overstates other metals' gaps between d levels."}, "notes": ["If this gap lies between the filled and the empty d levels of Cu, HSE06 may overstate it, since in pyrite it sets such levels over 1 eV farther apart than GW does (Zhang and Jiang, 2021, Front. Chem. 9, 747972).", "HSE06's band edges were sought on its k-mesh, at points where the ground state's bands lie at or near their edges, and where its own levels pointed to a narrower gap. So a place that symmetry doesn't fix is usually taken from those bands, and is only rough.", "Coordinates of k are in the reciprocal axes of the conventional cell."], "values": {"band_gap_eV": 1.93, "gap_type": "indirect", "valence_top_at": "near k = (0.33, 0, −0.33)", "conduction_bottom_at": "Γ", "least_direct_gap_eV": 1.97, "least_direct_gap_at": "Γ", "band_gap_with_spin_orbit_eV": 1.93}, "structure": {"cell": {"a": 6.726, "b": 5.582, "c": 9.234, "beta": 120.4}, "sites": [["K", "2a", 0, 0, 0], ["Cu", "2d", 0.5, 0, 0.5], ["Cl", "4e", 0.1304, 0.016, 0.3839], ["Cl", "4e", 0.4645, 0.7057, 0.3337]], "relaxed_in": "r²SCAN+rVV10", "starting_structure": "a calculated one from the Alexandria database"}, "ground_state": {"method": "r²SCAN+rVV10", "program": "dft", "energy_above_hull_meV_per_atom": 28, "band_gap_eV": 1.01, "magnetic_order": "none"}, "notes_on_the_results": {"notes": ["Spin–orbit coupling doesn't change the gap in r²SCAN on this structure, and so is taken not to change HSE06's.", "In hindsight, the test on AgO probably shows no error of HSE06's."]}, "run_times": {"this_property": ["HSE06 single point with band energies (12 atoms, 48 k-points, bands at 8 k-points): 32 s on 16 vCPUs (Intel Xeon).", "r²SCAN single point, 2 runs (12 atoms): 9 s (36 k-points) and 27 s (144 k-points) on 4 vCPUs (Intel Xeon).", "r²SCAN single point with band energies (12 atoms, 36 k-points, bands at 93 k-points): 9 s on 16 vCPUs (Intel Xeon).", "r²SCAN single point with band energies (12 atoms, 36 k-points, bands at 38 k-points): 18 s on 4 vCPUs (Intel Xeon).", "r²SCAN+SOC single point with band energies (12 atoms, 36 k-points, with a search for the band edges over many further k-points): 10 s on 16 vCPUs (AMD EPYC).", "Together these used 17 vCPU-minutes.", "Of these, the runs added for a study of the band edges with spin–orbit coupling (methods run: r²SCAN, r²SCAN+SOC) used 8.7 vCPU-minutes.", "A calculation may also rest on runs that weren't added for it."]}}